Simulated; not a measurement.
{"formula": "Sc2NiS", "space_group": "Cmcm", "property": "optical response and colour of a metal", "method": {"name": "r²SCAN", "program": "dft", "known_error": "In our tests on 21 metals, its reflectance near 633 nm missed the measured one by 4 percentage points in the median, but by 19 to 28 in copper, TiN and AuAl₂, and in an earlier test by 38 in VN."}, "notes": ["The spectrum is that of independent particles, without local fields or spin–orbit coupling. The free electrons' damping isn't calculated, but taken as 0.1 eV. The transitions between bands are smeared by 0.1 eV, and their lifetimes, which would smooth peaks and dips, are left out.", "A reflectance is a flat surface's at normal incidence, and the colour is that of its mirror reflection in daylight. They and ε are means over polarisations. The film is free-standing and has that mean ε, and the sunlight is AM1.5G. The sphere is far smaller than the wavelength, and a value for a range is a mean over photon energy.", "The lowest plasmon is taken as the first energy at which ε₁ rises through zero with an ε₂ under 2, or under 5 if that zero is sharp. The strongest peak of energy loss can lie far higher. Over 8 eV ε₁ often grazes zero, so the plasmon can be many eV wide, and another zero could have counted. Its energy hasn't been tested against measurement."], "structure": {"cell": {"a": 3.577, "b": 20.575, "c": 3.734}, "sites": [["Sc", "4c", 0, 0.0662, 0.25], ["Sc", "4c", 0, 0.3191, 0.25], ["Ni", "4c", 0, 0.4619, 0.25], ["S", "4c", 0, 0.192, 0.25]], "relaxed_in": "r²SCAN", "starting_structure": "a calculated one from the Alexandria database"}, "values": {"unscreened_plasma_energy_of_free_electrons_eV": 3.29, "least_unscreened_plasma_energy_over_polarisations_eV": 1.53, "polarisation_of_plasmon_and_onset": "along c", "lowest_plasmon_eV": 12.49, "interband_onset_eV": null, "reflectance_percent": {"450 nm": 40, "550 nm": 43, "633 nm": 50, "650 nm": 51}, "permittivity_at_633_nm": {"ε1": -2.4, "ε2": 12}, "interband_ε2": {"0.5 eV": 65, "0.75 eV": 36, "1 eV": 19, "1.25 eV": 18, "1.5 eV": 19, "2 eV": 11, "3 eV": 9.4, "5 eV": 5.9}, "plasmonic_quality_−ε1/ε2_at_633_nm": 0.21, "colour_CIELAB": {"L*": 72, "a*": 6, "b*": 4, "C*": 7}, "sunlight_absorbed_by_an_opaque_piece_percent": 46, "daylight_through_a_10_nm_film_percent": 40, "width_of_hyperbolic_range_eV": 0.0, "absorption_of_a_small_sphere_in_water_um2_per_um3": {"400 to 700 nm": 22, "700 to 1350 nm": 7.6}, "mean_interband_ε2_from_800_to_2500_nm": 28}, "ground_state": {"method": "r²SCAN", "program": "dft", "energy_above_hull_meV_per_atom": 24, "magnetic_order": "none"}, "notes_on_the_results": {"notes": ["The free electrons' plasma energy is 3.29 eV (3.7 along a, 1.5 along b and 4.0 along c). The plasmon is given for light polarised along c, where the crystal conducts best. That polarisation's ε₁ first rises through zero at 1.89 eV, but with an ε₂ of 11 that is too damped to count as a plasmon. The lowest zero that is sharp, or has little loss, is the plasmon at 12.49 eV.", "For light polarised along c, the ε₂ of the transitions between bands is already over 1 at 0.3 eV, the lowest energy that is looked at, so no onset is given. A clear window, in which it stays under 1 just above the plasmon, is looked for only where the plasmon lies under 5 eV.", "At 633 nm, by axis, ε is −5.5 + 9.8i along a, −2.4 + 14i along b and 0.68 + 11i along c. Depending on the polarisation, it reflects 56% along a, 52% along b and 43% along c, a contrast of 14 points by the unrounded values.", "The absorption of a small sphere of it in water has no strong, clear peak between 0.5 and 5 eV, but rises to 61 μm² per μm³ by 5 eV. The sphere's plasmon needs ε₁ near −3.5 and a small ε₂.", "From 3.50 eV to 4.89 eV, ε₁ is negative for one polarisation and positive for another, and that is the widest of several such stretches. But to count as hyperbolic it has to be larger in size than ε₂ in both, and no such range is 0.05 eV wide. Within that stretch it comes nearest at 4.10 eV, where ε is 0.21 + 6.3i along a, −1.2 + 6.0i along b and 1.4 + 6.7i along c."]}, "run_times": {"this_property": ["r²SCAN single point with independent-particle optics (8 atoms, 480 k-points, 240-point k-mesh for the optics, 120 bands, k·p interpolation between the k-points): 1.8 min on 4 vCPUs (AMD EPYC)."]}}